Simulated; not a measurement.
{"formula": "Ba2YInSe5", "space_group": "Cmc2_1", "property": "refractive index and optical absorption", "method": {"name": "r²SCAN+rVV10 by independent particles, moved to HSE06's gap, without excitons, local fields, phonons or spin–orbit coupling", "program": "dft", "known_error": "In our tests on 54 crystals with direct gaps over 1.2 eV, it missed the refractive index measured below the gap by 3% on average, while Abbe numbers were about a quarter too high, and absorption near the edge was often only half the measured."}, "notes": ["The onsets share the error of HSE06's gap. In our tests on 150 semiconductors to which it gave 1 to 4 eV, HSE06 missed the measured gap by 0.3 eV on average, and was up to about 1 eV too narrow in ionic ones.", "The remaining notes are on the crystal's structure and ground state.", "The gap in r²SCAN+rVV10 is typically 20 to 30% too narrow, by our tests."], "caution": "Some of these results are doubtful; see the notes after them.", "values": {"refractive_index_at_long_wavelengths": 2.47, "electronic_permittivity": 6.09, "refractive_index_at_589_nm": 2.72, "refractive_index_at_589_nm_by_polarisation": {"along a": 2.75, "along b": 2.67, "along c": 2.73}, "birefringence_at_long_wavelengths": 0.063, "birefringence_at_589_nm": 0.084, "abbe_number": null, "onset_of_direct_absorption_at_1_per_μm_eV": 2.16, "onset_above_band_gap_eV": 0.13, "onset_of_direct_absorption_at_10_per_μm_eV": 3.43, "direct_absorption_at_589_nm_per_μm": 0.47, "efficiency_of_an_ideal_solar_cell_0.5_μm_thick_by_direct_absorption_percent": 18.2}, "structure": {"cell": {"a": 4.27, "b": 18.793, "c": 13.337}, "sites": [["Ba", "4a", 0, 0.1171, 0], ["Ba", "4a", 0, 0.1327, 0.3675], ["Y", "4a", 0, 0.2105, 0.6635], ["In", "4a", 0, 0.4484, 0.2448], ["Se", "4a", 0, 0.0497, 0.6314], ["Se", "4a", 0, 0.291, 0.0235], ["Se", "4a", 0, 0.3129, 0.3121], ["Se", "4a", 0, 0.3568, 0.681], ["Se", "4a", 0, 0.4947, 0.9162]], "relaxed_in": "r²SCAN+rVV10", "starting_structure": "a measured one from the Crystallography Open Database"}, "ground_state": {"method": "r²SCAN+rVV10", "program": "dft", "energy_above_hull_meV_per_atom": 0, "magnetic_order": "none"}, "notes_on_the_results": {"notes": ["Every transition is moved up by 0.46 eV, which makes the least direct gap 2.04 eV, as in HSE06. That is also its band gap.", "The transition across r²SCAN+rVV10's least direct gap, at Γ, is allowed: its Kane energy 2|p|²/m is 1.2 eV, as a mean over polarisations (0.00 along a, 3.5 along b and 0.00 along c). Another strong transition lies only 0.11 eV higher, and isn't counted.", "Some polarisation reaches 1 per μm at 2.07 eV, and at 2.20 eV all of them do, a spread of 0.13 eV. By axis, it is first reached at 2.18 eV along a, 2.07 eV along b and 2.20 eV along c.", "Up to 9 eV, the mean ε₂, smoothed, has a peak of 9.0 at 6.6 eV.", "Light of 589 nm lies above the direct gap, so the index there is the real part of a complex one, which we haven't tested and which can change fast with the wavelength. The mean index rises by 0.1444 from 656 to 486 nm, for an Abbe number of 11.9, which doesn't count, since the crystal absorbs at or near those wavelengths.", "Sunlight (AM1.5G) offers 13.8 mA/cm² above the band gap of 2.04 eV, of which a film 500 nm thick on a mirror, with no reflection at its front, absorbs 11.4. With only the radiative loss of a perfect absorber with that gap, a film's efficiency would be 18.2%.", "Spin–orbit coupling, which is left out, narrows the band gap by 0.09 eV, and may move the onsets by as much."]}, "run_times": {"this_property": ["HSE06 single point (18 atoms, 20 k-points): 70 s on 32 vCPUs (AMD EPYC).", "r²SCAN+rVV10 single point with independent-particle optics, 2 runs (18 atoms, 40 k-points): 90 s (1 k-point for the optics, 64 empty bands) and 21 min (124 empty bands) on 4 vCPUs (AMD EPYC).", "Together these used 2.1 vCPU-hours."]}}